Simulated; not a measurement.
{"formula": "KCeInSe3", "space_group": "P2_1/m", "property": "magnetic ground state among collinear orders", "method": {"name": "r²SCAN+rVV10", "program": "dft", "known_error": "On compounds of Ce, Yb and the actinides in our tests, it told rightly whether a magnet has a net moment or is an antiferromagnet in 29 of 41, and gave moments to 30 of 43 that have no magnetic order. Its competing phases and elements may have used any of our builds. Put on one zero, their energies agreed within 0.13 meV per atom in nine of ten, but about one magnetic run in fifty ended in another state."}, "notes": ["The moments are spins alone, and a site's is that within a sphere whose radius is about 0.4 of its atom's shortest bond.", "A label such as Se2 counts that element's sites, in the structure's order.", "The polarisation is averaged over about 0.1 eV.", "r²SCAN leaves the 4f electron of trivalent Ce at the Fermi level, which can make an insulator a metal. A partly filled 4f shell has several states in r²SCAN, and a calculation can end in one that is up to 0.1 eV per atom above the lowest.", "r²SCAN+rVV10 can give a metal moments that are too large, or that the real one lacks, and can choose the wrong order.", "The moment on Ce is the spin alone, without the orbital moment, which opposes the spin and is usually larger."], "caution": "Some of these results are doubtful; see the notes after them.", "structure": {"cell": {"a": 9.269, "b": 4.114, "c": 9.781, "beta": 99.48}, "sites": [["K", "2e", 0.166, 0.25, 0.2027], ["Ce", "2e", 0.6406, 0.25, 0.164], ["In", "2e", 0.1226, 0.25, 0.5579], ["Se", "2e", 0.1284, 0.25, 0.835], ["Se", "2e", 0.5814, 0.25, 0.8595], ["Se", "2e", 0.6864, 0.25, 0.4655]], "relaxed_in": "r²SCAN+rVV10", "starting_structure": "a calculated one from the Alexandria database"}, "values": {"magnetic_order": "ferromagnetic", "kind_of_order_is_decided_in_this_method": false, "net_moment_μB_per_formula_unit": 0.72, "magnetisation_T": 0.046, "site_moments_μB": {"Ce": 0.77, "Se2": -0.03}, "spin_polarisation_at_fermi_level_percent": 92, "list_of_orders": [{"order": "spins opposed in none of the Ce–Ce pairs at 4.11 Å, none at 4.31 Å, all at 7.74 Å and none at 8.12 Å", "energy_meV_per_magnetic_atom": 0.0}, {"order": "parallel spins", "energy_meV_per_magnetic_atom": 0}, {"order": "spins opposed in none of the Ce–Ce pairs at 4.11 Å, none at 4.31 Å, all at 7.74 Å and all at 8.12 Å", "energy_meV_per_magnetic_atom": 0.0}, {"order": "spins opposed in none of the Ce–Ce pairs at 4.11 Å, half at 4.31 Å, half at 7.74 Å and none at 8.12 Å", "energy_meV_per_magnetic_atom": 0.0}, {"order": "spins opposed in all of the Ce–Ce pairs at 4.11 Å, half at 4.31 Å, half at 7.74 Å and half at 8.12 Å", "energy_meV_per_magnetic_atom": 2.8}]}, "ground_state": {"method": "r²SCAN+rVV10", "program": "dft", "energy_above_hull_meV_per_atom": 103}, "notes_on_the_results": {"notes": ["By their coarse meshes of k-points, the list's energies can be several meV off.", "The magnetic order is undecided, since the lowest states are too close to rank with confidence. One of them has opposed spins and no net moment, and the values are for another.", "This is the lowest state found from 11 collinear starts. The list's distances and energies, per Ce, are from rougher runs with fewer k-points, on the structure relaxed from parallel spins. The list leaves out further states, from 0.0 up."]}}